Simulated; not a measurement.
{"formula": "Sc2Co21B6", "space_group": "Fm-3m", "property": "dilute substitutional solute", "of": {"solute": "Ga"}, "method": {"name": "r²SCAN supercell, relaxed in a fixed cell and corrected for its strain", "program": "dft", "known_error": "In pure non-magnetic metals, plain r²SCAN missed 22 measured heats of solution by 0.13 eV on average and up to 0.5, 32 changes of volume by 0.6 Å³ and up to 3.8, with transition metals' the worst, and 18 bindings with a vacancy by 0.07 eV and up to 0.2, and all three heats at saturation were 0.3 to 0.7 eV too high; no compound was checked; no magnet was checked in this functional."}, "notes": ["One atom of Ga took the place of one of Sc or Co or B in a ferromagnetic supercell of 116 atoms that repeats every 10.5 Å, and the atoms were relaxed in the fixed cell. Each of five unlike sites was calculated.", "An element's sites are numbered in the order in which the structure lists them.", "The remaining notes are on the crystal's structure and ground state.", "r²SCAN puts the magnetic metals Cr, Fe and Co too low in energy beside many of their compounds, so one that has been made can seem unstable, most of all where that element is among its competing phases.", "r²SCAN can give a metal moments that are too large, or that the real one lacks, and can choose the wrong order."], "structure": {"cell": {"a": 10.526}, "sites": [["Sc", "8c", 0.25, 0.25, 0.25], ["Co", "4a", 0, 0, 0], ["Co", "32f", 0.3868, 0.3868, 0.3868], ["Co", "48h", 0, 0.1719, 0.1719], ["B", "24e", 0.2684, 0, 0]], "relaxed_in": "r²SCAN", "starting_structure": "a calculated one from the Materials Project"}, "values": {"replaces": "Sc", "heat_of_solution_from_its_element_eV": -0.5, "chemical_potential_of_the_replaced_atom_for_that_heat_from_its_element_eV": -1.66, "heat_of_solution_at_saturation_eV": -0.13, "change_of_volume_Å3_per_solute_atom": -5.2}, "ground_state": {"method": "r²SCAN", "program": "dft", "energy_above_hull_meV_per_atom": 43, "magnetic_order": "ferromagnetic"}, "notes_on_the_results": {"notes": ["Its heat of solution on Sc is −0.50 eV, counted from α-Ga (space group Cmce), so dissolving it gives off heat. By these energies the host lies above a mixture of other phases, and so can't grow in equilibrium. The conditions that those would set stand in for its growth, and of them the one that favours the solute most is taken, with a chemical potential, counted from the element at 0 K, of −1.66 eV for Sc, in equilibrium with elemental Co, solid Sc₂CoB₆ from OQMD and solid CoB from the Materials Project. The heat would be −0.46 eV on Co1, −0.08 eV on Co3, 0.33 eV on Co2 and 1.71 eV on B, in the growth that favours each. At saturation the heat on Sc is −0.13 eV, with chemical potentials, counted from the elements at 0 K, of −0.38 eV for Ga and −1.66 eV for Sc, in equilibrium with elemental Co, solid Sc₂CoB₆ from OQMD, solid CoB from the Materials Project and solid CoGa from the Materials Project. That heat depends on how stable solid Sc₂CoB₆ really is, for which only a predicted structure was used. With little or no cost even then, it may dissolve far beyond the dilute limit, or form a compound that isn't listed. The host lies 43 meV per atom above its competing phases of other formulas, and is taken as level with them for the chemical potentials, which is a convention: setting them by the host and some of those phases could move a heat by many times that much.", "With the Ga on Sc, relaxing moves the nearest atoms: 16 Co by 0.03 Å inwards on average. The Ga stays on the site, and as nearest neighbours has 16 Co at 2.39 to 2.87 Å. By the cell's stress and the host's bulk modulus, each atom of Ga would shrink the crystal by 5.2 Å³, or 52% of a mean atom's volume. For the fixed cell's strain, 0.01 eV has been taken off its energy there. The Ga has next to no moment. It changes the crystal's net moment by −0.34 μB.", "On Co1 the Ga would change the volume by +1.2 Å³, and has 12 Co at 2.57 Å and 6 B at 2.85 Å. On Co3 it would change the volume by +2.1 Å³, and has 2 B at 2.23 Å and 10 Co at 2.40 to 2.63 Å. On Co2 it would change the volume by +2.8 Å³, and has 3 B at 2.24 Å, 9 Co at 2.42 to 2.59 Å and 1 Sc at 2.59 Å. On B it would change the volume by +12.2 Å³, and has 9 Co at 2.26 to 2.71 Å.", "No site between the atoms was calculated. Each cell was relaxed again after the Ga had been pushed 0.3 Å off its place, so that no symmetry could hold it. That gained no more than 0.02 eV. A lower form may still have been missed. Zero-point motion and the entropy of vibrations are left out."]}, "run_times": {"this_property": ["Choice of a supercell, 2 runs: 2 s each on 16 vCPUs.", "r²SCAN single point, 8 runs (spin-polarised): from 20 s (29 atoms, 8×8×8 k-mesh) to 26 min (116 atoms, 128 k-points) on 16 vCPUs, summing to 69 min.", "r²SCAN relaxation in a fixed cell, 15 runs (116 atoms, 3×3×3 k-mesh, spin-polarised): from 1.8 min (4 steps) to 33 min (5 steps) on 16 vCPUs, summing to 2.7 h.", "Together these used 61 vCPU-hours.", "Its runs, timed or not, include those on the perfect crystal, but not any shared ones behind its elements' energies and its competing phases."]}}